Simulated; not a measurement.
{"formula": "Ba2Cd(HPO4)2(H2PO4)2", "space_group": "P2_1/c", "property": "Bader charges", "method": {"name": "r²SCAN, with Bader's analysis of the density", "program": "our DFT code", "known_error": "In our tests on over 100 crystals, our DFT code's and VASP's mean charges of an element differed by 0.01 e in the median, and by about 0.3 e at most, in perchlorates, where our DFT code's match a calculation with all the electrons."}, "notes": ["Sites are numbered by element in the order of the structure's list, and are given only where an element's atoms differ by 0.05 e or more.", "A Bader charge is not an oxidation state: in a salt it's usually smaller, and in an alloy it also counts how the atoms share the space.", "Our own script averages the atoms' charges, and gives any maximum of the density on a bond between two like atoms of a non-metal or metalloid to those atoms.", "The remaining notes are on the crystal's structure and ground state.", "The gap in r²SCAN is typically 20 to 30% too narrow, by our tests."], "values": {"mean_charges_e": {"Ba": 1.72, "Cd": 1.47, "H": 0.67, "P": 3.87, "O": -1.52}, "charges_of_unlike_sites_e": {"O1": -1.54, "O2": -1.56, "O3": -1.55, "O4": -1.49, "O5": -1.53, "O6": -1.56, "O7": -1.48, "O8": -1.48}, "mean_basin_volumes_Å3": {"Ba": 24.2, "Cd": 14.5, "H": 1.3, "P": 2.8, "O": 15.9}}, "structure": {"cell": {"a": 5.448, "b": 10.17, "c": 12.327, "beta": 100.22}, "sites": [["Ba", "4e", 0.1375, 0.154, 0.3227], ["Cd", "2a", 0, 0, 0], ["H", "4e", 0.2965, 0.5355, 0.066], ["H", "4e", 0.3807, 0.6748, 0.7563], ["H", "4e", 0.4321, 0.1814, 0.0608], ["P", "4e", 0.2372, 0.6971, 0.9472], ["P", "4e", 0.4148, 0.0093, 0.8013], ["O", "4e", 0.0737, 0.7247, 0.5106], ["O", "4e", 0.1614, 0.6967, 0.8233], ["O", "4e", 0.1758, 0.011, 0.8483], ["O", "4e", 0.2405, 0.5482, 0.9835], ["O", "4e", 0.3617, 0.0563, 0.1245], ["O", "4e", 0.3764, 0.5583, 0.1887], ["O", "4e", 0.4784, 0.1596, 0.785], ["O", "4e", 0.4798, 0.239, 0.5196]], "relaxed_in": "r²SCAN", "starting_structure": "a measured one from the Crystallography Open Database"}, "ground_state": {"method": "r²SCAN", "program": "our DFT code", "energy_above_hull_meV_per_atom": 0, "magnetic_order": "none"}, "run_times": {"this_property": ["Our DFT code, r²SCAN single point with Bader charges (58 atoms, 72 k-points): 47 s on 16 vCPUs (AMD EPYC)."]}}